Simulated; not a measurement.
{"formula": "NiRhPt2", "space_group": "Cmmm", "property": "Bader charges", "method": {"name": "r²SCAN, with Bader's analysis of the density", "program": "our DFT code", "known_error": "In our tests on over 100 crystals, our DFT code's and VASP's mean charges of an element differed by 0.01 e in the median, and by about 0.3 e at most, in perchlorates, where our DFT code's match a calculation with all the electrons."}, "notes": ["A Bader charge is not an oxidation state: in a salt it's usually smaller, and in an alloy it also counts how the atoms share the space.", "Our own script averages the atoms' charges, and gives any maximum of the density on a bond between two like atoms of a non-metal or metalloid to those atoms.", "Electrons between the atoms, as in an electride, count as an atom's unless the density has a maximum there.", "The values leave out spin–orbit coupling.", "The remaining notes are on the crystal's structure and ground state.", "r²SCAN can give a metal moments that are too large, or that the real one lacks, and can choose the wrong order."], "structure": {"cell": {"a": 5.393, "b": 7.64, "c": 2.71}, "sites": [["Ni", "2a", 0, 0, 0], ["Rh", "2b", 0.5, 0, 0], ["Pt", "4f", 0.25, 0.25, 0.5]], "relaxed_in": "r²SCAN", "starting_structure": "a calculated one from the Alexandria database"}, "values": {"mean_charges_e": {"Ni": 0.5, "Rh": 0.13, "Pt": -0.31}, "mean_basin_volumes_Å3": {"Ni": 10.2, "Rh": 13.5, "Pt": 16.1}}, "ground_state": {"method": "r²SCAN", "program": "our DFT code", "energy_above_hull_meV_per_atom": 1, "magnetic_order": "ferromagnetic"}, "run_times": {"this_property": ["Our DFT code, r²SCAN single point with Bader charges (4 atoms, 3,672 k-points, spin-polarised): 48 s on 16 vCPUs (AMD EPYC)."]}}